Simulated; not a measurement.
{"formula": "LaCo2Al9", "space_group": "I4_1/amd", "property": "electric field gradients and quadrupole couplings", "method": {"name": "r²SCAN", "program": "dft", "known_error": "In our tests on 74 crystals, 83 quadrupole couplings of various elements lay typically 10% from the measured ones, and within 25% four times in five, though small ones can be far off."}, "notes": ["The gradients are for atoms at rest. Vzz is the tensor's principal value of largest size. A coupling is the size of eQVzz/h, for the isotope's tabulated quadrupole moment Q (Stone, IAEA, INDC(NDS)-0833, 2021). A site's number counts its element's sites in the structure's order.", "The remaining notes are on the crystal's structure and ground state.", "r²SCAN puts the magnetic metals Cr, Fe and Co too low in energy beside many of their compounds, so one that has been made can seem unstable, most of all where that element is among its competing phases."], "caution": "Some of these results are doubtful; see the notes after them.", "values": {"sites": {"La": {"Vzz_1e21_V_per_m2": -4.01, "asymmetry": 0.0, "isotope": "139La", "quadrupole_coupling_size_MHz": 20.0, "highest_NQR_line_MHz": 4.28}, "Co": {"Vzz_1e21_V_per_m2": 1.94, "asymmetry": 0.1, "isotope": "59Co", "quadrupole_coupling_size_MHz": 19.7, "highest_NQR_line_MHz": 4.21}, "Al1": {"Vzz_1e21_V_per_m2": 0.08, "asymmetry": 0.0, "Vzz_axis": "along c", "isotope": "27Al", "quadrupole_coupling_size_MHz": 0.281, "highest_NQR_line_MHz": 0.084}, "Al2": {"Vzz_1e21_V_per_m2": -1.71, "asymmetry": 0.09, "Vzz_axis": "at 38° to its shortest bond (to Co)", "isotope": "27Al", "quadrupole_coupling_size_MHz": 6.06, "highest_NQR_line_MHz": 1.81}}}, "structure": {"origin_choice": 2, "cell": {"a": 10.519, "c": 6.892}, "sites": [["La", "4a", 0, 0.75, 0.125], ["Co", "8d", 0, 0, 0.5], ["Al", "4b", 0, 0.25, 0.375], ["Al", "32i", 0.1231, 0.0511, 0.1943]], "relaxed_in": "r²SCAN", "starting_structure": "a calculated one from the Alexandria database"}, "ground_state": {"method": "r²SCAN", "program": "dft", "energy_above_hull_meV_per_atom": 31, "magnetic_order": "none"}, "notes_on_the_results": {"notes": ["At Al1, a coarser mesh of k-points changes the gradient by 7%.", "By Löwdin's projections, Al1's p orbital along the axis of Vzz holds 0.76 electrons, and the two across it 0.74 each on average; Al2's p orbital along the axis of Vzz holds 0.81 electrons, and the two across it 0.71 each on average. These counts move charge from anions to cations, so they compare only between sites with like neighbours, and to about 0.03 electron. In our tests an imbalance of under 0.2 electron followed the gradient poorly.", "At La and Co, a coarser mesh of k-points may change the gradient by up to a quarter, or by 0.04 × 10²¹ V/m² where it is small.", "The remaining notes are on the crystal's structure and ground state.", "The crystal lies 31 meV per atom above another structure of this formula, one from Alexandria in space group P6/mmm."]}, "run_times": {"this_property": ["r²SCAN single point with electric field gradients, 2 runs (24 atoms): 8 s (256 k-points) and 13 s (500 k-points) on 16 vCPUs (Intel Xeon).", "r²SCAN single point (24 atoms, 256 k-points): 20 s on 16 vCPUs (Intel Xeon).", "Together these used 11 vCPU-minutes."]}}